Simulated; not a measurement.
{"formula": "Fe3Al", "space_group": "Fm-3m", "property": "the elastic constants, and the bulk, shear and Young's moduli", "method": {"name": "small strains, starting from the crystal as relaxed in OFR2", "program": "VASP 6.6.1", "run_in": "OFR2", "as_run": ["VASP strained the relaxed crystal, in OFR2."], "in_general": "The cell is strained slightly along each independent direction, its atoms are relaxed, and the elastic constants are read from the stresses, in the ground state's own method and magnetic order. The moduli are Hill's means for a dense polycrystal at 0 K. They say how a perfect crystal gives at first, and nothing of when it yields or breaks. Our DFT code, VASP or ABINIT gives the forces and stresses, and our own scripts fit the constants to them. Outside our DFT code they also relax the atoms, and they correct VASP's stress for its cutoff."}, "notes": ["VASP strained the relaxed crystal, in OFR2."], "caution": "Some of these results are doubtful; see the notes after them.", "values": {"bulk_modulus_in_GPa": null, "shear_modulus_in_GPa": null, "Young's_modulus_in_GPa": null}, "structure": {"cell": {"a": 5.687}, "sites": [["Fe", "4a", 0, 0, 0], ["Fe", "8c", 0.25, 0.25, 0.25], ["Al", "4b", 0.5, 0.5, 0.5]], "relaxed_in": "OFR2", "starting_structure": "a calculated one from the Materials Project"}, "notes_on_the_results": {"notes": ["Stiffness: no reliable result. A strained cell lies 2.5 meV per atom higher than it would if its stress were linear in the strain, so the stresses give no reliable elastic constants. That can happen where a strain lets an open shell's orbitals or spins settle into another state, or where the crystal is near an instability.", "A linear fit to the stresses all the same gives, in GPa, C₁₁ = 163, C₁₂ = 174, C₄₄ = 134 (atoms relaxed under strains of about 2%). By those the crystal would be mechanically unstable. These numbers may be far off, and don't count as results."]}, "run_times": {"this_calculation": ["The learned potential PET-OMat, finite-difference Hessian to precondition DFT's relaxation, 3 runs (4 atoms): 1 to 11 s each on 4 vCPUs (AMD EPYC), summing to 22 s.", "VASP, OFR2 relaxation in a fixed cell for the elastic constants, 2 runs (4 atoms, 18×18×18 k-mesh, spin-polarised, 2 steps): 65 min to 7.9 h each on 32 vCPUs (AMD EPYC).", "VASP, OFR2 relaxation in a fixed cell for the elastic constants (4 atoms, 18×18×18 k-mesh, spin-polarised, 1 step): 16 min on 16 vCPUs (AMD EPYC).", "Together these used 291 vCPU-hours."]}}